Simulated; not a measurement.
{"formula": "SrCo3Si7", "space_group": "R-3c", "property": "Bader charges", "method": {"name": "r²SCAN, with Bader's analysis of the density", "program": "our DFT code", "known_error": "In our tests on over 100 crystals, our DFT code's and VASP's mean charges of an element differed by 0.01 e in the median, and by about 0.3 e at most, in perchlorates, where our DFT code's match a calculation with all the electrons."}, "notes": ["Sites are numbered by element in the order of the structure's list, and are given only where an element's atoms differ by 0.05 e or more.", "A Bader charge is not an oxidation state: in a salt it's usually smaller, and in an alloy it also counts how the atoms share the space.", "Our own script averages the atoms' charges, and gives any maximum of the density on a bond between two like atoms of a non-metal or metalloid to those atoms.", "Electrons between the atoms, as in an electride, count as an atom's unless the density has a maximum there.", "The remaining notes are on the crystal's structure and ground state.", "r²SCAN puts the magnetic metals Cr, Fe and Co too low in energy beside many of their compounds, so one that has been made can seem unstable, most of all where that element is among its competing phases."], "structure": {"cell": {"a": 7.378, "c": 19.224}, "sites": [["Sr", "6b", 0, 0, 0], ["Co", "18e", 0.3173, 0, 0.25], ["Si", "6a", 0, 0, 0.25], ["Si", "36f", 0.0112, 0.2065, 0.1377]], "relaxed_in": "r²SCAN", "starting_structure": "a guess, made by putting other elements into a known structure and scaling its cell"}, "values": {"mean_charges_e": {"Sr": 1.23, "Co": -0.6, "Si": 0.08}, "charges_of_unlike_sites_e": {"Si1": 0.29, "Si2": 0.05}, "mean_basin_volumes_Å3": {"Sr": 14.4, "Co": 13.1, "Si": 13.9}}, "ground_state": {"method": "r²SCAN", "program": "our DFT code", "energy_above_hull_meV_per_atom": 175, "magnetic_order": "none"}, "run_times": {"this_property": ["Our DFT code, r²SCAN single point with Bader charges (22 atoms, 7×7×7 k-mesh): 26 s on 16 vCPUs (AMD EPYC)."]}}